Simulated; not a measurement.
{"formula": "Sc2PdSi", "space_group": "Amm2", "property": "relaxed structure and formation energy", "method": {"name": "r²SCAN", "program": "dft", "known_error": "On alloys and other crystals with few anions or none in our tests, it missed measured formation enthalpies by 0.05 eV per atom and volumes by 1.5% on average. Its competing phases and elements may have used any of our builds. Put on one zero, their energies agreed within 0.13 meV per atom in nine of ten, but about one magnetic run in fifty ended in another state."}, "notes": ["A learned potential took the relaxation's first steps, and DFT finished it. No distortion of lower symmetry was looked for, except any that an order of spins or orbitals brings, so the crystal may be unstable against one.", "The hull is built from a list of measured and predicted phases of these elements, in the same method. Most of those were relaxed by a learned potential and then loosely by DFT, which in a few left the potential's cell as it was.", "In our tests the cohesive energies of 22 transition metals missed by 0.4 eV per atom on average, and a compound carries its elements' errors in proportion.", "The states at the Fermi level are averaged over about 0.1 eV.", "A label such as Sc1 counts that element's sites, in the structure's order.", "The formation energy is relative to hcp Sc (ferromagnetic in r²SCAN, unlike the real metal; the moments lower that metal by about 40 meV per Sc atom), fcc Pd (ferromagnetic in r²SCAN, unlike the real metal; the moments lower that metal by about 10 meV per Pd atom) and diamond Si.", "Our list of phases has no other structure of this formula, so none was compared."], "values": {"formation_energy_eV_per_atom": -0.86, "energy_above_hull_meV_per_atom": 42, "cohesive_energy_eV_per_atom": 5.07, "band_gap_eV": 0.0, "states_at_fermi_level_per_eV_per_atom": 0.47, "unenhanced_sommerfeld_coefficient_mJ_per_K2_per_mol_of_atoms": 1.1, "density_g_per_cm3": 5.0, "volume_Å3_per_atom": 18.63, "magnetic_order": "none", "dimensions_of_bonding": 3, "is_polar": true, "nearest_neighbours_Å": {"Pd–Si": 2.62, "Sc–Si": 2.8, "Sc–Pd": 2.81}, "neighbours": {"Sc1": "4 Si at 2.80 Å, 3 Pd at 2.85 Å and 8 Sc (4 at 3.48, 2 at 3.51 and 2 at 3.60 Å)", "Sc2": "4 Pd at 2.81 Å, 3 Si (1 at 2.82 and 2 at 2.88 Å) and 8 Sc (4 at 3.48, 2 at 3.51 and 2 at 3.60 Å)", "Pd": "2 Si at 2.62 Å and 7 Sc (4 at 2.81 and 3 at 2.85 Å)", "Si": "2 Pd at 2.62 Å and 7 Sc (4 at 2.80, 1 at 2.82 and 2 at 2.88 Å)"}, "shortest_distances_of_other_pairs_Å": {"Pd–Pd": 3.51, "Si–Si": 3.51}, "lowest_mixture_of_other_formulas": [{"formula": "ScPd", "space_group": "Pm-3m", "share_of_atoms": 0.389, "formation_energy_eV_per_atom": -0.908, "structure_is_from": "the Materials Project"}, {"formula": "Sc3PdSi3", "space_group": "Pnma", "share_of_atoms": 0.389, "formation_energy_eV_per_atom": -0.949, "structure_is_by_analogy": true}, {"formula": "Sc5Si3", "space_group": "P6_3/mcm", "share_of_atoms": 0.222, "formation_energy_eV_per_atom": -0.81, "structure_is_from": "the Materials Project"}], "energy_above_that_mixture_meV_per_atom": 42}, "structure": {"cell": {"a": 4.165, "b": 3.513, "c": 10.189}, "sites": [["Sc", "2a", 0, 0, 0], ["Sc", "2b", 0.5, 0, 0.288], ["Pd", "2a", 0, 0, 0.7201], ["Si", "2b", 0.5, 0, 0.5646]], "relaxed_in": "r²SCAN", "before_relaxation": {"source": "a guess, made by putting other elements into a known structure and scaling its cell", "space_group": "Amm2", "cell": {"a": 4.167, "b": 3.536, "c": 10.21}, "sites": [["Sc", "2a", 0, 0, 0], ["Sc", "2b", 0.5, 0, 0.2905], ["Pd", "2a", 0, 0, 0.7233], ["Si", "2b", 0.5, 0, 0.5668]]}}, "notes_on_the_results": {"notes": ["No lower state came from starting with parallel spins."]}, "run_times": {"relaxation_and_ground_state": ["The learned potential PET-MAD, first guess at the structure, which DFT may not use (4 atoms): 16 s on 4 vCPUs (AMD EPYC).", "r²SCAN single point, 4 runs (4 atoms): from 6 s (420 k-points, light settings) to 11 s (420 k-points, spin-polarised, light settings) on 4 vCPUs (AMD EPYC), summing to 33 s.", "r²SCAN relaxation (4 atoms, 480 k-points, 5 steps): 19 s on 4 vCPUs (AMD EPYC).", "r²SCAN relaxation (4 atoms, 3,000 k-points, 5 steps): 23 s on 16 vCPUs (AMD EPYC).", "r²SCAN single point with band energies (4 atoms, 576 k-points, bands at 490 k-points): 21 s on 4 vCPUs (AMD EPYC).", "Together these used 12 vCPU-minutes."]}}